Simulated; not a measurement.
{"material": "amorphous Hf₈₁Al₁₉ oxide", "nominal_atomic_percent": {"Al": 6.54, "Hf": 27.88, "O": 65.58}, "how_its_cells_were_made": "The learned potential PET-MAD-S 1.6 cooled 6 melts of about 99 atoms (starting temperature 4300 to 4500 K) at 96 to 290 K/ps, with its pressure corrected to DFT's, to 45% of their starting temperature, and then to 300 K in a few ps. VASP, in r²SCAN+rVV10 without spin, then relaxed each glass's atoms and volume at 0 K. Springs kept the hot anions from pairing. So fast a quench leaves more disorder than a real glass has, and the composition may really crystallise or unmix.", "cell": "Number 2 of 6. One cell's values scatter about the glass's.", "atoms_in_the_cell": {"Al": 6, "Hf": 27, "O": 63}, "structure": {"method": "A learned potential's quench, last relaxed in r²SCAN+rVV10 by our DFT code.", "cubic_cell_side_angstrom": 10.51, "positions_angstrom": {"Al": [[2.08, 2.51, 1.18], [3.73, 4.22, 5.48], [9.61, 6.67, 5.53], [5.03, 6.59, 0.74], [4.19, 8.64, 3.2], [2.44, 0.52, 6.91]], "Hf": [[3.87, 10.49, 0.59], [9.29, 9.73, 6.32], [4.71, 5.8, 8.39], [7.89, 3.97, 7.13], [0.8, 0.68, 3.62], [1.13, 8.52, 1.43], [1.06, 5.58, 0.55], [3.41, 5.42, 2.88], [3.11, 2.94, 8.44], [6.26, 3.69, 3.71], [7.84, 5.41, 9.98], [2.74, 8.25, 9.1], [8.83, 2.09, 4.45], [7.16, 0.73, 9.34], [3.89, 1.46, 3.89], [8.81, 5.83, 2.78], [5.28, 3.11, 0.58], [0.19, 0.53, 9.66], [6.71, 10.22, 3.54], [0.39, 4.32, 7.78], [9.12, 2.65, 1.31], [6.71, 6.94, 5.12], [2.07, 7.58, 5.92], [0.97, 4.17, 4.91], [5.91, 1.24, 6.43], [8.5, 8.32, 0.69], [6.9, 8.19, 8.29]], "O": [[1.63, 4.33, 9.34], [2.4, 1.24, 2.38], [3.3, 1.99, 10.5], [6.97, 1.72, 3.3], [3.04, 9.05, 1.78], [3.99, 1.36, 7.43], [1.49, 1.42, 8.23], [4.78, 2.76, 2.51], [6.06, 6.77, 9.8], [2.33, 0.83, 5.12], [5.01, 4.95, 1.47], [7.01, 5.57, 3.64], [5.71, 7.03, 7.05], [6.68, 4.9, 8.39], [7.58, 6.48, 1.22], [2.28, 4.2, 1.53], [4.85, 10.38, 2.55], [10.2, 0.7, 5.3], [2.48, 5.73, 4.93], [8.41, 3.7, 3.04], [8.53, 7.18, 9.25], [7.92, 8.27, 6.55], [8.19, 5.7, 6.17], [4.4, 9.19, 9.73], [3.66, 6.57, 10.07], [5.07, 0.21, 4.98], [0.56, 9.37, 3.09], [0.08, 8.22, 5.83], [0.44, 5.89, 6.64], [10.1, 9.53, 0.38], [9.41, 1.13, 2.68], [4.48, 3.99, 9.53], [1.18, 7.33, 10.03], [3.07, 6.9, 7.58], [1.95, 9.97, 10.23], [7.04, 2.2, 7.91], [9.48, 10.39, 8.14], [7.27, 3.52, 0.48], [6.37, 10.18, 7.72], [5.83, 8.43, 4.15], [10.3, 5.6, 4.17], [9.76, 4.65, 0.95], [2.78, 3.52, 4.07], [7.66, 9.32, 2.12], [1.94, 6.58, 2.08], [8.82, 1.39, 10.23], [9.16, 4.29, 8.76], [3.09, 8.4, 4.54], [10.04, 7.13, 1.56], [2.24, 9.32, 7.31], [0.51, 2.1, 0.55], [8.53, 7.39, 4.22], [9.78, 3.38, 6.22], [5.69, 1.11, 0.09], [7.31, 9.35, 9.93], [1.93, 3.51, 6.67], [4.55, 7.13, 2.34], [7.22, 3.04, 5.45], [4.83, 2.72, 5.21], [4.88, 5.16, 4.49], [4.17, 4.29, 7.18], [7.73, 0.33, 5.34], [0.27, 2.77, 3.74]]}}, "density": {"method": "The volume that VASP's r²SCAN+rVV10 gave after the learned potential's quench.", "known_error": "It was 4% from the measured density (root mean square) in 45 oxide glasses and dense films.", "g_per_cm3": 8.57}, "thermal_conductivity": {"method": "Calculated by the harmonic theory of Allen and Feldman, in r²SCAN+rVV10 without spin, by our plane-wave PAW DFT code. That relaxed the cell's atoms again at its volume, to 0.003 eV/Å, and found its force constants by perturbation theory, at 500 eV and Γ. They were interpolated to 4×4×4 wavevectors, with the long-ranged forces of the Born charges. A mode's diffusivity sums its couplings to the others by the heat flux, and we gave that sum's delta function a Gaussian's standard deviation of 1.2 meV, which is four spacings of the lower half of the modes. The modes have Bose–Einstein statistics, and the structure is frozen at every temperature. Anharmonicity, the long free paths of sound waves, any electrons' heat and a film's interfaces are left out.", "known_error": "It usually reads low, and it failed its check on films. For about 55 bulk oxide glasses at room temperature, it gave a median 0.8 of the measured value, and 0.65 to 1.1 for eight in ten. About a quarter of those were measured as diffusivities, which we multiplied by our own heat capacities. For 19 oxide and nitride films the median was 0.8 too, but that range was 0.5 to 1.6, and it predicted the changes between one laboratory's films no better than assuming none. In–Zn and In–Ga–Zn oxides read 0.45 to 0.75, and no oxide of Hf or Zr could be checked. Other temperatures are nearly unchecked, and the cold values can be much lower still, as Si₃N₄'s was at 100 K.", "at_300_k_w_per_m_k": 0.831, "along_x_y_and_z_at_300_k_w_per_m_k": [0.857, 0.838, 0.798], "by_temperature_w_per_m_k": {"100 K": 0.392, "150 K": 0.549, "200 K": 0.672, "250 K": 0.764, "300 K": 0.831, "400 K": 0.916, "500 K": 0.964, "600 K": 0.993}}, "dielectric_response": {"method": "Perturbation theory in r²SCAN+rVV10 by our DFT code, on a shifted 2×2×2 mesh, with the ions' part from the harmonic modes at Γ. One soft mode can dominate that part in a cell.", "known_error": "These weren't themselves checked against measurements. In 356 oxide cells both constants were a median 2% above those of a method in VASP, whose static constant erred by about 25% against measured oxides. That one was 1.6 to 1.8 times too high for five of nine films with much La or Zr, and only 0.4 to 0.6 of the four highest measured constants, those of Nb₂O₅, SrTa₂O₆, LaLuO₃ and a bismuth borate.", "electronic_dielectric_constant": 4.13, "static_dielectric_constant": 16.7, "mean_born_charges_e": {"Al": 3.03, "Hf": 4.9, "O": -2.39}}, "notes_on_the_results": {"remarks": ["1 of the 6 melts showed Bragg peaks at first, and ended amorphous only when cooled again, faster."]}, "run_times": ["r²SCAN+rVV10 relaxation, perturbation theory with a field and Allen–Feldman sums in our DFT code (96 atoms): 704 s on 16 vCPUs (AMD EPYC)."]}